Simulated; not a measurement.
{"formula": "Cu2NiAsS4", "space_group": "I-42m", "property": "relaxed structure and formation energy", "method": {"name": "r²SCAN", "program": "dft", "known_error": "On magnetic metals in our tests, it missed measured formation enthalpies by 0.08 eV per atom and volumes by 2% on average. Its competing phases and elements may have used any of our builds. Put on one zero, their energies agreed within 0.13 meV per atom in nine of ten, but about one magnetic run in fifty ended in another state."}, "notes": ["A learned potential took the relaxation's first steps, and DFT finished it. No distortion of lower symmetry was looked for, except any that an order of spins or orbitals brings, so the crystal may be unstable against one.", "The hull is built from a list of measured and predicted phases of these elements, in the same method. Most of those were relaxed by a learned potential and then loosely by DFT, which in a few left the potential's cell as it was.", "In our tests the cohesive energies of 22 transition metals missed by 0.4 eV per atom on average, and a compound carries its elements' errors in proportion.", "The states at the Fermi level are averaged over about 0.1 eV.", "Our list of phases has no other structure of this formula, so none was compared.", "Without a U, r²SCAN can turn an insulating sulfide or selenide with moments into a metal, as r²SCAN did GaV₄S₈ in our tests, though most such metals had no gap in HSE06 either.", "r²SCAN can give a metal moments that are too large, or that the real one lacks, and can choose the wrong order."], "structure": {"cell": {"a": 5.324, "c": 10.141}, "sites": [["Cu", "4d", 0, 0.5, 0.25], ["Ni", "2a", 0, 0, 0], ["As", "2b", 0, 0, 0.5], ["S", "8i", 0.244, 0.244, 0.1238]], "relaxed_in": "r²SCAN", "before_relaxation": {"source": "a calculated one from the Alexandria database", "space_group": "I-42m", "cell": {"a": 5.287, "c": 10.51}, "sites": [["Cu", "4d", 0, 0.5, 0.25], ["Ni", "2a", 0, 0, 0], ["As", "2b", 0, 0, 0.5], ["S", "8i", 0.2353, 0.2353, 0.1251]]}}, "values": {"formation_energy_eV_per_atom": -0.268, "energy_above_hull_meV_per_atom": 98, "cohesive_energy_eV_per_atom": 3.66, "band_gap_eV": 0.0, "states_at_fermi_level_per_eV_per_atom": 0.22, "unenhanced_sommerfeld_coefficient_mJ_per_K2_per_mol_of_atoms": 0.53, "density_g_per_cm3": 4.49, "volume_Å3_per_atom": 17.97, "magnetic_order": "antiferromagnetic", "kind_of_order_is_decided_in_this_method": true, "net_moment_μB_per_formula_unit": 0.0, "dimensions_of_bonding": 3, "is_polar": false, "nearest_neighbours_Å": {"Ni–S": 2.23, "Cu–S": 2.28, "As–S": 2.3}, "neighbours": {"Cu": "4 S at 2.28 Å [CuS₄ tetrahedron]", "Ni": "4 S at 2.23 Å [NiS₄ tetrahedron]", "As": "4 S at 2.30 Å [AsS₄ tetrahedron, angles 107 to 114°]", "S": "1 Ni at 2.23 Å, 2 Cu at 2.28 Å and 1 As at 2.30 Å"}, "shortest_distances_of_other_pairs_Å": {"Cu–Ni": 3.68, "Cu–Cu": 3.76}, "lowest_mixture_of_other_formulas": [{"formula": "Cu9As4S12", "space_group": "R3", "share_of_atoms": 0.694, "formation_energy_eV_per_atom": -0.323, "structure_is_by_analogy": true}, {"formula": "Ni3S4", "space_group": "Fd-3m", "share_of_atoms": 0.267, "formation_energy_eV_per_atom": -0.484, "structure_is_from": "the Materials Project"}, {"formula": "NiAsS", "space_group": "P2_13", "share_of_atoms": 0.031, "formation_energy_eV_per_atom": -0.381, "structure_is_from": "the Materials Project"}, {"formula": "As4S4", "space_group": "P2_1/c", "share_of_atoms": 0.007, "formation_energy_eV_per_atom": -0.169, "structure_is_from": "the Materials Project"}], "energy_above_that_mixture_meV_per_atom": 98}, "notes_on_the_results": {"notes": ["Through its 4 S, Cu shares corners with 4 Cu (Cu–S–Cu 112°), 4 Ni and 4 As. Through its 4 S, Ni shares corners with 8 Cu and 4 As. Through its 4 S, As shares corners with 8 Cu and 4 Ni.", "The formation energy is relative to fcc Cu, ferromagnetic fcc Ni, black As (not its usual form) and orthorhombic S₈.", "It has no gap, as the valence and conduction bands overlap, by at least 0.48 eV."]}, "run_times": {"relaxation_and_ground_state": ["The learned potential PET-OMat, first guess at the structure, which DFT may not use (8 atoms): 9 s on 4 vCPUs (Intel Xeon).", "r²SCAN single point, 9 runs: from 12 s (8 atoms, 245 k-points, light settings) to 61 s (8 atoms, 600 k-points, spin-polarised) on 4 vCPUs (Intel Xeon), summing to 3.8 min.", "r²SCAN single point, 3 runs (16 atoms, spin-polarised): from 27 s (128 k-points, light settings) to 49 s (300 k-points) on 16 vCPUs (Intel Xeon), summing to 1.8 min.", "r²SCAN relaxation (8 atoms, 245 k-points, spin-polarised, 6 steps): 20 s on 16 vCPUs (Intel Xeon).", "r²SCAN single point with band energies, 3 runs (16 atoms, 300 k-points, spin-polarised): from 69 s (bands at 30 k-points) to 92 s (bands at 172 k-points) on 16 vCPUs (Intel Xeon), summing to 3.9 min.", "Together these used 1.9 vCPU-hours."]}}